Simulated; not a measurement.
{"formula": "Y6WO12", "space_group": "R-3", "property": "point defect", "of": {"defect": "Mg on Y's site"}, "method": {"name": "HSE06 supercell at one k-point, with the atoms held where r²SCAN left them after a search in PBEsol, and corrected for its size", "program": "VASP 6.6.1, with our DFT code for the band gap and the permittivities, and pydefect 0.10.1 for the correction", "known_error": "Only two deep acceptors' levels were checked, which were 0.06 and 0.13 eV deeper than measured."}, "notes": ["Charges from +1 to −1 were calculated, in a supercell of 76 atoms whose images lie 9.8 Å apart. There, at one mean-value k-point, away from Γ, VASP relaxed eight defect structures with PBEsol, and then, with r²SCAN, the best at each charge that the defect held. A relaxation stops, often at its first step in the second functional, once it is predicted to gain under 4 meV more in the first or 8 meV in the second, and that gain is counted. One that runs out of steps may have up to 50 meV left. The size correction (after Kumagai and Oba) uses a static permittivity of 17 to 25 by axis.", "This Mg has no valence electron left to give once the defect's charge is −1, so at +1 the further holes are on the host's atoms, some of which may have formed a new bond. Only the nearest neighbours are listed, so longer bonds may be left out.", "In such a compound of W, HSE06's gap may be too wide as well as too narrow, and the levels' depths err with it.", "The remaining notes are on the crystal's structure and ground state.", "In a wide-gap oxide of Ti, V, Nb, Ta, Mo or W, the gap in r²SCAN is typically 0 to 15% below the measured edge of absorption, by our tests."], "caution": "Some of these results are doubtful; see the notes after them.", "structure": {"cell": {"a": 9.762, "c": 9.324}, "sites": [["Y", "18f", 0.0419, 0.2545, 0.6439], ["W", "3a", 0, 0, 0], ["O", "18f", 0.0318, 0.2234, 0.4002], ["O", "18f", 0.0374, 0.1824, 0.8878]], "relaxed_in": "r²SCAN", "starting_structure": "a measured one from the Crystallography Open Database"}, "values": {"host_band_gap_eV": 4.53, "stable_charges": [1, -1], "transition_levels": [{"charges": "+1/-1", "above_valence_band_eV": 1.25, "below_conduction_band_eV": 3.29}]}, "ground_state": {"method": "r²SCAN", "program": "our DFT code", "energy_above_hull_meV_per_atom": 0, "magnetic_order": "none"}, "notes_on_the_results": {"notes": ["VASP then ran HSE06 on three of the defect's structures and on the perfect cell, with the atoms held. Those are the states that were stable in r²SCAN or might become so, and the hybrid hasn't tested any other charge. The valence-band top is the perfect cell's highest level, moved by r²SCAN's step from its k-point to the true top, and the gap of 4.5 eV is HSE06's by our DFT code. These values leave out spin–orbit coupling, which narrows the ground state's gap by 0.09 eV.", "As the Fermi level rises through the gap, the defect's charge goes from +1 to −1. (+1/−1) lies 1.25 eV above the valence-band top and 3.29 eV below the conduction-band bottom. It takes more than one electron at once (negative U), and there the charge 0 lies 0.33 eV higher.", "Counting from the valence-band top, the study from r²SCAN's energies, in the same gap, has (+1/−1) at 1.16 eV.", "At a charge of −1, it has 5 O at 2.01 to 2.25 Å, where Y had 6 O at 2.18 to 2.42 Å (of which 1 O is now 3.01 Å away), and lies 0.4 Å off the site. At a charge of +1, it has 5 O at 1.94 to 2.40 Å, where Y had 6 O at 2.18 to 2.42 Å (of which 1 O is now 3.09 Å away), and lies 0.6 Å off the site, and one O atom has moved 0.9 Å towards the defect's site.", "At a charge of +1, HSE06 leaves a force of 1.0 eV/Å, net of any in the perfect cell, on an atom, so that state might gain up to some tenths of an eV by relaxing."]}, "run_times": {"this_property": ["Our DFT code, r²SCAN single point (19 atoms, 54 k-points): 8 s on 4 vCPUs (Intel Xeon).", "Our DFT code, HSE06 single point with band energies (19 atoms, 3×3×3 k-mesh, bands at 4 k-points): 59 s on 16 vCPUs (AMD EPYC).", "Our DFT code, r²SCAN single point with band energies (19 atoms, 100 k-points, bands at 4 k-points): 12 s on 4 vCPUs (AMD EPYC).", "Our DFT code, r²SCAN DFPT Γ-point phonons, permittivity and Born charges with their ground state (19 atoms, 54 k-points, further k-points of its own for the field's response): 30 s on 16 vCPUs (AMD EPYC).", "pydefect, finite-size charge corrections, 9 runs: 2 to 3 s each on 4 vCPUs, summing to 20 s.", "Its runs, timed or not, include those on the perfect crystal, and the semilocal search for the defect's structures."]}}